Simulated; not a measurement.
{"formula": "Ba2BiInSe5", "space_group": "Cmc2_1", "property": "an insulator's quasiparticle gap, with spin–orbit coupling", "method": {"name": "G₀W₀ with spin–orbit coupling, starting from the crystal as relaxed in r²SCAN+rVV10", "program": "dft", "run_in": "G₀W₀ with spin–orbit coupling", "as_run": ["G₀W₀ from r²SCAN, by the DFT code, on the structure that r²SCAN+rVV10 relaxed in the DFT code, with the screening's full dependence on frequency and without phonons. Each band edge is then moved as spin–orbit coupling moves it in r²SCAN."], "by_quantity": ["band gap, least direct gap: G₀W₀ from r²SCAN, plus r²SCAN's shift by spin–orbit coupling"], "in_general": "One step of many-body perturbation theory corrects the band edges, usually r²SCAN's. With elements beyond Ni, each then moves as spin–orbit coupling moves it in r²SCAN. Excitons and phonons are left out. On 23 heavy-atom crystals it missed measured gaps by 0.2 eV on average and 0.9 at worst, mostly too wide. Beyond those, CsF's was 0.8 too narrow. Copper's filled d levels make gaps about 1 eV too narrow, probably partly because our basis is incomplete. The DFT code calculates the quasiparticle levels, and r²SCAN's with and without the coupling. Our own scripts extrapolate the first in plane waves and k-points, interpolate them onto the crystal's denser bands, and add the coupling's effect.", "caveats": ["No parameter was fitted to measurement, but r²SCAN is G₀W₀'s usual start here because it came nearest to measured gaps in tests, which may have included this crystal."]}, "notes": ["G₀W₀ from r²SCAN, by the DFT code, on the structure that r²SCAN+rVV10 relaxed in the DFT code, with the screening's full dependence on frequency and without phonons. Each band edge is then moved as spin–orbit coupling moves it in r²SCAN."], "caution": "Some of these results are doubtful; see the notes after them.", "values": {"band_gap_by_G₀W₀_plus_r²SCAN's_shift_by_spin–orbit_coupling_in_eV": 1.98, "least_direct_gap_by_G₀W₀_plus_r²SCAN's_shift_by_spin–orbit_coupling_in_eV": 2.23, "excess_of_the_least_direct_gap_over_the_band_gap_by_G₀W₀_plus_r²SCAN's_shift_by_spin–orbit_coupling_in_eV": 0.25}, "structure": {"cell": {"a": 4.325, "b": 19.093, "c": 13.23}, "sites": [["Ba", "4a", 0, 0.1134, 0], ["Ba", "4a", 0, 0.129, 0.3735], ["Bi", "4a", 0, 0.2163, 0.6632], ["In", "4a", 0, 0.442, 0.2438], ["Se", "4a", 0, 0.045, 0.6322], ["Se", "4a", 0, 0.2847, 0.0177], ["Se", "4a", 0, 0.3125, 0.32], ["Se", "4a", 0, 0.3585, 0.6843], ["Se", "4a", 0, 0.4957, 0.914]], "relaxed_in": "r²SCAN+rVV10", "starting_structure": "a measured one from the Crystallography Open Database"}, "notes_on_the_results": {"notes": ["Band gap in G₀W₀, with spin–orbit coupling: 1.98 eV, indirect, from a point near k = (0.26, 0.99, 0) to Γ. The least direct gap is 2.23 eV, at Γ. Here k is in the reciprocal axes of the conventional cell. Without the coupling the band gap is 2.08 eV. The steps and the error that follow are of that gap.", "In r²SCAN without rVV10, G₀W₀'s two edge states lie 1.43 eV apart. With bare exact exchange in place of r²SCAN's exchange and correlation they would lie 6.6 eV apart, so screening takes back 4.5 eV. The quasiparticles' weights Z are 0.77 at the top and 0.79 at the bottom.", "Convergence: 10 k-points, with the screening and the empty bands cut off at 100 eV, give an unconverged 1.97 eV. Extrapolating the mesh, from 5 and 10 points, changes that by +0.03 eV. Extrapolating the basis, by runs with harder PAW files and cutoffs of up to 260 eV on a coarser mesh, and by a remainder that is fitted to higher cutoffs in small cells, changes it by +0.08 eV. An edge lies between the mesh's points, where the correction is interpolated. The numerical error is about ±0.06 eV, mostly from the basis."], "on_the_method": {"caveats": ["An edge lies between the mesh's points, where the correction is interpolated. The numerical error is about ±0.06 eV, mostly from the basis."], "uncertainty_of_the_calculation": {"band gap": "0.06 eV"}}}, "run_times": {"this_calculation": ["G₀W₀@r²SCAN quasiparticle energies with their ground state, 3 runs (18 atoms): from 2.6 min (3 k-points, 1,479 bands, 105 eV screening cutoff) to 3.0 min (5 k-points, 1,368 bands, 100 eV screening cutoff) on 4 vCPUs, summing to 8.4 min.", "G₀W₀@r²SCAN quasiparticle energies with their ground state, 2 runs (18 atoms): 92 s (10 k-points, 1,368 bands, 100 eV screening cutoff) and 4.7 min (3 k-points, 2,773 bands, 165 eV screening cutoff) on 16 vCPUs.", "G₀W₀@r²SCAN quasiparticle energies with their ground state (18 atoms, 3 k-points, 5,344 bands, 260 eV screening cutoff): 3.9 min on 60 vCPUs (AMD EPYC).", "r²SCAN+rVV10 single point with band energies, 2 runs (18 atoms, 20 k-points): 37 s (bands at 3 k-points) and 60 s (bands at 2 k-points) on 4 vCPUs (Intel Xeon).", "r²SCAN single point, 2 runs (18 atoms): 53 s (20 k-points) and 2.5 min (80 k-points) on 4 vCPUs (Intel Xeon).", "r²SCAN single point with band energies (18 atoms, 20 k-points, bands at 48 k-points): 37 s on 16 vCPUs (AMD EPYC).", "r²SCAN single point with band energies, 3 runs (18 atoms, 20 k-points): from 54 s (bands at 1 k-point) to 79 s (bands at 10 k-points) on 4 vCPUs (Intel Xeon), summing to 3.4 min.", "r²SCAN+SOC single point with band energies (18 atoms, 20 k-points, with a search for the band edges over many further k-points): 2.0 min on 16 vCPUs (Intel Xeon).", "Together these used 7.4 vCPU-hours."]}}